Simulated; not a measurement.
{"formula": "Sr2Ti2O5", "space_group": "P4/mmm", "property": "magnetic ground state among collinear orders", "method": {"name": "r²SCAN+U (U = 1.4 eV on Ti)", "program": "dft", "known_error": "On oxides and halides with a U in our tests, it told rightly whether a magnet has a net moment or is an antiferromagnet in 158 of 184, missed measured ordered moments by 0.3 μB on average, and gave an order to 10 of 11 that really have none. Its competing phases and elements may have used one too. Put on one zero, their energies agreed within 0.13 meV per atom in nine of ten, but about one magnetic run in fifty ended in another state."}, "notes": ["The moments are spins alone, and a site's is that within a sphere whose radius is about 0.4 of its atom's shortest bond."], "caution": "Some of these results are doubtful; see the notes after them.", "structure": {"cell": {"a": 3.928, "c": 7.649}, "sites": [["Sr", "1a", 0, 0, 0], ["Sr", "1b", 0, 0, 0.5], ["Ti", "2h", 0.5, 0.5, 0.2553], ["O", "1c", 0.5, 0.5, 0], ["O", "4i", 0, 0.5, 0.2691]], "relaxed_in": "r²SCAN+U (U = 1.4 eV on Ti)", "starting_structure": "a calculated one from the Open Quantum Materials Database"}, "values": {"magnetic_order": "antiferromagnetic", "kind_of_order_is_decided_in_this_method": true, "net_moment_μB_per_formula_unit": 0.0, "site_moments_μB": {"Ti": [0.3, -0.3]}, "list_of_orders": [{"order": "the ground state's order (spins opposed in all of the Ti–Ti pairs at 3.72 Å and none at 3.92 Å)", "energy_meV_per_magnetic_atom": -9.8}, {"order": "spins opposed in all of the Ti–Ti pairs at 3.72 Å and 2/5 at 3.92 Å", "energy_meV_per_magnetic_atom": -1.9}, {"order": "parallel spins (0.1 μB on Ti)", "energy_meV_per_magnetic_atom": 0}, {"order": "no moments", "energy_meV_per_magnetic_atom": 4.3}]}, "ground_state": {"method": "r²SCAN+U", "program": "dft", "energy_above_hull_meV_per_atom": 78}, "notes_on_the_results": {"notes": ["By their coarse meshes of k-points, the list's energies can be several meV off.", "Another structure of this formula, one from the Materials Project in space group Cm, lies 15 meV per atom below the crystal.", "The lowest calculated mixture of competing phases rests on the fitted energy of Ti, with which that metal's compounds are usually off by 0.1 eV for each of its atoms, and seldom by over 0.3. Alloys and other metal-rich compounds of Ti are left out in r²SCAN+U, and one of them might lower the mixture.", "Spins are opposed in all of the Ti–Ti pairs at 3.74 Å and in none at 3.91 Å. The spins form (001) layers 3.7 to 3.9 Å apart, two up and two down. The pairs that O bridges at over 140° are Ti–O–Ti at 3.91 Å (180°) and 3.93 Å (174°), all parallel.", "This is the lowest state found from 13 collinear starts. The list's distances and energies, per Ti, are from rougher runs with fewer k-points, on the structure relaxed from parallel spins. With the two compared states relaxed and with the full k-points, this state lies 14.3 meV per Ti below parallel spins.", "The electrons with a U may settle in several states, and this is the lowest that a search found in this cell.", "The crystal comes out as a metal with its U, which suits insulators: a U favours moments, and an order of charges or orbitals that would open a gap can be missed."]}}